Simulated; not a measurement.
{"formula": "LaCu4Al6", "space_group": "P-6m2", "property": "electric field gradients and quadrupole couplings", "method": {"name": "r²SCAN", "program": "dft", "known_error": "In our tests on 74 crystals, 83 quadrupole couplings of various elements lay typically 10% from the measured ones, and within 25% four times in five, though small ones can be far off."}, "caution": "Some of these results are doubtful; see the notes after them.", "structure": {"cell": {"a": 7.043, "c": 4.05}, "sites": [["La", "1a", 0, 0, 0], ["Cu", "1c", "1/3", "2/3", 0], ["Cu", "3k", 0.7899, 0.2101, 0.5], ["Al", "3j", 0.5348, 0.4652, 0], ["Al", "3k", 0.2032, 0.7968, 0.5]], "relaxed_in": "r²SCAN", "starting_structure": "a calculated one from the Alexandria database"}, "values": {"sites": null}, "ground_state": {"method": "r²SCAN", "program": "dft", "energy_above_hull_meV_per_atom": 13, "magnetic_order": "none"}, "notes_on_the_results": {"notes": ["The gradients are for atoms at rest. Vzz is the tensor's principal value of largest size, in 10²¹ V/m², and η its asymmetry. C_Q is the size of eQVzz/h, for ⁶³Cu, which has spin 3/2 and Q = −220 mb (Stone, IAEA, INDC(NDS)-0833, 2021). A site's number counts its element's sites in the structure's order. None is given as a value, since a gradient at Cu didn't settle.", "The gradient at Cu1 didn't settle, since its Vzz of about −0.76 changes by 0.29 on a coarser mesh of k-points.", "At Cu2, Vzz = −2.07 at right angles to c and η = 0.81, so ⁶³Cu has C_Q = 11.0 MHz and its NQR line at 6.07 MHz. A coarser mesh of k-points changes it by 9%.", "By Löwdin's projections, Cu2's d orbitals hold 9.70 electrons, and dxy + dx²−y² − (dxz + dyz)/2 − dz² is −0.03, with z along the axis of Vzz. These counts move charge from anions to cations, so they compare only between sites with like neighbours, and to about 0.03 electron. A positive imbalance makes Vzz more positive, but uneven p orbitals, which aren't counted, often outweigh it.", "Vzz at other sites: La −7.90, Al1 −0.53, Al2 −0.88.", "At another element's site that isn't called unsure, a coarser mesh of k-points may change the gradient by up to a quarter, or by 0.04 × 10²¹ V/m² where it is small."]}, "run_times": {"this_property": ["r²SCAN single point with electric field gradients, 2 runs (11 atoms): 27 s (588 k-points) and 38 s (1,296 k-points) on 4 vCPUs (AMD EPYC).", "r²SCAN single point (11 atoms, 588 k-points): 31 s on 4 vCPUs (AMD EPYC).", "Together these used 6.4 vCPU-minutes."]}}